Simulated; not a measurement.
{"property": "core-level binding energies and their shifts (XPS)", "surface": "bare NiSi(010), in the setting Pnma, whose b is the shortest axis", "species": "C6H6 (benzene), adsorbed whole. 2 of its C are each bonded to 1 Ni of the surface; 3 of its C are each bonded to 1 Si of the surface.", "structure_from": "r²SCAN+rVV10 in our DFT code relaxed it, after a search with a learned potential. It's the lowest structure found in which the adsorbate stays whole, and its reactions, which may lead lower, weren't searched for. In that functional it lies at -1.53 eV from the clean slab and the free adsorbate.", "series": ["Core levels after adsorption of substituted benzenes on bare NiSi(010), in the setting Pnma, whose b is the shortest axis, changing the substituent", "Core levels after adsorption of aromatic rings on bare NiSi(010), in the setting Pnma, whose b is the shortest axis, changing the ring", "Core levels after adsorption of C6H6 on bare silicides and aluminides, changing the compound"], "slab": "The slab was cut from the bulk crystal, with 5 atomic layers. The lowest 2 are held at the bulk's places. Here its cell has 40 Ni, 40 Si, 6 C and 6 H in all, on 1.13 nm², which makes 0.89 of the added species per nm². This five-layer slab takes a (1×2) distortion of up to 0.5 Å, which is calculated and not a measured one, and an adsorbate can change it. The clean face is metastable, as a rearranged form of a slab of 80 atoms lies about 0.1 eV lower in r²SCAN+rVV10.", "definition": "A binding energy is the energy that takes one electron out of that atom's core shell, with the other electrons relaxed and the nuclei held, as in the main line of an X-ray photoelectron spectrum (XPS). It counts from the Fermi level. For a shift from a gas, the clean face's work function is added. A shift is this line less the other, so that a positive one is a higher binding energy. Its initial-state part is the change in the depth of the shell's Kohn–Sham level without a hole, and its final-state part is the rest, which is negative where the hole is better screened. Satellites, multiplets and vibrations are left out.", "method": "Plane-wave PAW DFT in VASP 6.6.1, in r²SCAN, RPBE and PBEsol, all on that one structure, with a cutoff of 450 eV, real-space projectors, Gaussian smearing of 0.15 eV, a shifted 3×3 mesh, and the Coulomb kernel cut off across the vacuum. The PAW files are Ni, Si_GW, C and H. Each energy is the difference of two self-consistent total energies, with and without the hole (ΔSCF). The hole is spherical and has no spin, and the rest of the core is frozen. The runs have no spin. The electron goes to the Fermi level. Our own classical correction, for a charge and its mirror image with the calculated dipole, takes out the repulsion of the hole's periodic images. Charges are Bader's, from critic2, and count the hole's own. They're only a rough guide to a shift, since a hole makes its atom's basin swell, and the border between two atoms of one element moves easily. So a species' gain of Bader electrons overstates what the hole draws from the slab, most of all where its atom is bonded to the surface. A bond here is a distance within about 0.4 Å of the sum of two covalent radii.", "scale": "The calculation gives only differences, so each functional is made to match one measured line of each element, which no shift depends on: C 1s at 290.84 eV in CH4 gas (as given by Wang and Chong, 2025); Ni 2p3/2 at 852.8 eV from the Fermi level in NiAl (as given by Hsu et al., 1988); Si 2p3/2 at 107.1 eV in SiH4 gas (our estimate from the 107.3 eV that Ozaki et al., 2016 give for Si 2p, which we take for the doublet's centre).", "known_errors": "Our lab check was on faces of metals, clean and with atoms or small molecules. r²SCAN missed 19 measured shifts of the substrate's own top atoms by 0.07 eV on average, or 20% of their mean size (RPBE by 0.06 eV and PBEsol by 0.06 eV), and by 0.1 at most, and had the right sign in 15 of the 15 of 0.2 eV or more. It missed 34 binding energies by 0.20 eV on average, or 0.05% (RPBE by 0.26 eV and PBEsol by 0.27 eV), and by 0.7 at most. In a change of those from one species or surface to another it missed by 0.29 eV, or 23% of the changes' mean size. That met our own marks. It had no case like this one, with such a species on this sort of substrate, so these values' errors may be larger. The scale of Ni is set in a metallic crystal, and carries over to other materials less well. On such scales r²SCAN's binding energies of gases were off from measurements by -0.1 to +0.1 eV for Sn, -1.2 to -0.3 eV for Ti, -1.1 to -0.3 eV for Cr, +0.3 to +0.4 eV for Fe and +0.2 to +0.9 eV for Co (at most 0.3%), and no other element was tested. A distance between such a line and another element's has that error too, and shifts between like compounds should be surer. On the molecules by which we chose the PAW files, r²SCAN's shifts differed on average from those of all-electron PySCF, whose whole core relaxes, by 0.05 eV for C (1%; 10 molecules; 0.03 eV in the final-state part alone), 0.08 eV for Ni (8%; 3 molecules; 0.23 eV in the final-state part alone) and 0.18 eV for Si (7%; 6 molecules; 0.11 eV in the final-state part alone). In tests on Al, Cu or Ru, a line moved by 0.02 eV on average and 0.07 at most with the holes twice as far apart, at the same coverage (6 holes, in PBEsol); by 0.01 eV on average and 0.02 at most with a finer k-mesh (6 holes, in PBEsol); by 0.04 eV on average and 0.14 at most with a cutoff of 600 eV and exact projectors (6 holes, in r²SCAN). At the top of a tall species the holes' distance moved one by 0.11 eV. No thicker slab of a metal was tested. No shift of a surface species from a free molecule was checked against measurements, and such a one also has the error of the face's vacuum level. The lines are for this coverage, and include the field of the species in the other cells. In three PBEsol tests outside metals, a quarter of the coverage moved a line by 0.14 to 0.37 eV, or 14 to 27% of the species' change to the vacuum level. A line also depends on its structure: bonds 0.02 Å shorter moved one molecule's Hf 4f by 0.22 eV.", "substrate": {"about": "Its own lines are of a hole in a supercell of 96 atoms of the bulk crystal, at the slab's calculated lattice. The scales' crystals have lattices of their own, so even a pure metal's line can differ a little from the one that sets its scale.", "binding_energy_eV": {"Ni 2p3/2": {"r²SCAN": 853.74, "RPBE": 853.68, "PBEsol": 853.66}, "Si 2p3/2": {"r²SCAN": 99.57, "RPBE": 99.68, "PBEsol": 99.77}}, "clean_face's_work_function_eV": {"r²SCAN": 4.72, "RPBE": 4.54, "PBEsol": 4.73}, "work_function_with_the_species_in_r²SCAN_eV": 3.86}, "lines": [{"line": "C 1s", "atom": "C1", "which_is": "C in C6H6, bonded to H and 2 C, and to Si of the surface", "atoms_like_it_with_itself": 3, "bond_lengths_ang": {"H": [1.09], "C": [1.42, 1.5], "surface Si": [2.06]}, "height_over_the_clean_face's_outermost_heavy_atom_ang": 2.0, "binding_energy_eV": {"r²SCAN": 284.57, "RPBE": 284.55, "PBEsol": 284.63}, "shifts": [{"from": "free C6H6's C bonded to H and 2 C", "eV": {"r²SCAN": -1.02, "RPBE": -1.15, "PBEsol": -1.05}, "initial-state_part_in_r²SCAN_eV": 1.52, "final-state_part_in_r²SCAN_eV": -2.54}], "in_r²SCAN": {"bader_charge_without_and_with_the_hole_e": [-0.51, -1.37], "species'_gain_of_bader_electrons_with_the_hole": 0.7, "range_of_the_like_atoms'_initial-state_shifts_from_this_one_eV": [-0.03, 0.32], "correction_for_the_hole's_images_already_included_eV": -0.01}}, {"line": "C 1s", "atom": "C2", "which_is": "C in C6H6, bonded to H and 2 C, and to Ni of the surface", "atoms_like_it_with_itself": 2, "bond_lengths_ang": {"H": [1.08], "C": [1.39, 1.5], "surface Ni": [2.1]}, "height_over_the_clean_face's_outermost_heavy_atom_ang": 2.1, "binding_energy_eV": {"r²SCAN": 284.47, "RPBE": 284.46, "PBEsol": 284.55}, "shifts": [{"from": "free C6H6's C bonded to H and 2 C", "eV": {"r²SCAN": -1.12, "RPBE": -1.23, "PBEsol": -1.13}, "initial-state_part_in_r²SCAN_eV": 1.63, "final-state_part_in_r²SCAN_eV": -2.75}], "in_r²SCAN": {"bader_charge_without_and_with_the_hole_e": [-0.12, -1.22], "species'_gain_of_bader_electrons_with_the_hole": 0.78, "correction_for_the_hole's_images_already_included_eV": -0.01}}, {"line": "C 1s", "atom": "C3", "which_is": "C in C6H6, bonded to H and 2 C", "atoms_like_it_with_itself": 1, "bond_lengths_ang": {"H": [1.09], "C": [1.41, 1.42]}, "height_over_the_clean_face's_outermost_heavy_atom_ang": 2.1, "binding_energy_eV": {"r²SCAN": 284.08, "RPBE": 284.03, "PBEsol": 284.16}, "shifts": [{"from": "free C6H6's C bonded to H and 2 C", "eV": {"r²SCAN": -1.51, "RPBE": -1.67, "PBEsol": -1.51}, "initial-state_part_in_r²SCAN_eV": 2.2, "final-state_part_in_r²SCAN_eV": -3.71}], "in_r²SCAN": {"bader_charge_without_and_with_the_hole_e": [-0.02, -1.23], "species'_gain_of_bader_electrons_with_the_hole": 0.95, "correction_for_the_hole's_images_already_included_eV": 0.0}}, {"line": "Ni 2p3/2", "atom": "Ni4", "which_is": "surface Ni bonded to 4 Si, and to 2 C of the species", "atoms_like_it_with_itself": 1, "bond_lengths_ang": {"Si": [2.25, 2.3, 2.33, 2.36], "species C": [2.1, 2.21]}, "height_over_the_clean_face's_outermost_heavy_atom_ang": 0.2, "binding_energy_eV": {"r²SCAN": 853.17, "RPBE": 853.13, "PBEsol": 853.13}, "shifts": [{"from": "the substrate's own line", "eV": {"r²SCAN": -0.57, "RPBE": -0.54, "PBEsol": -0.53}, "initial-state_part_in_r²SCAN_eV": -0.61, "final-state_part_in_r²SCAN_eV": 0.04}], "in_r²SCAN": {"bader_charge_without_and_with_the_hole_e": [-0.33, 0.01], "correction_for_the_hole's_images_already_included_eV": 0.0}}, {"line": "Si 2p3/2", "atom": "Si5", "which_is": "surface Si bonded to 4 Ni and Si, and to C of the species", "atoms_like_it_with_itself": 3, "bond_lengths_ang": {"Ni": [2.25, 2.31, 2.37, 2.4], "Si": [2.47], "species C": [2.12]}, "height_over_the_clean_face's_outermost_heavy_atom_ang": 0.0, "binding_energy_eV": {"r²SCAN": 99.56, "RPBE": 99.65, "PBEsol": 99.76}, "shifts": [{"from": "the substrate's own line", "eV": {"r²SCAN": 0.0, "RPBE": -0.03, "PBEsol": -0.01}, "initial-state_part_in_r²SCAN_eV": -0.01, "final-state_part_in_r²SCAN_eV": 0.01}], "in_r²SCAN": {"bader_charge_without_and_with_the_hole_e": [0.65, -0.2], "range_of_the_like_atoms'_initial-state_shifts_from_this_one_eV": [-0.19, 0.05], "correction_for_the_hole's_images_already_included_eV": 0.0}}], "agreement_of_the_functionals": {"shifts_whose_sign_they_agree_on": 4, "shifts_whose_sign_they_disagree_on": 0, "other_shifts_within_0.1_eV_of_zero_in_one_or_more": 1, "their_mean_span": "0.09 eV, or 11% of the shifts' mean size"}, "clean_face's_top_atoms'_binding_energies_in_r²SCAN_eV": ["Si bonded to 4 Ni and Si, 0.0 Å deep: 98.99", "Ni bonded to 4 Si, 0.0 Å deep: 852.90", "Si bonded to 5 Ni, 0.0 Å deep: 99.49", "Ni bonded to 5 Si, 0.1 Å deep: 852.82", "Ni bonded to 6 Si, 1.4 Å deep: 853.49", "Si bonded to 6 Ni and Si, 1.7 Å deep: 99.35", "Ni bonded to 6 Si, 2.0 Å deep: 853.55"], "structure": {"about": "In Å, with z along the outward normal. The atoms with lines are numbered, and the rest of the species and the slab's nearest atoms follow.", "cell_ang": [[10.179, 0.0, 0.0], [0.0, 11.095, 0.0], [0.0, 0.0, 20.0]], "atoms": ["C1 0.00 0.00 0.00", "C2 -0.79 1.27 0.11", "C3 -0.79 -1.18 0.09", "Ni4 -1.10 2.01 -1.83", "Si5 -1.94 -2.16 -2.05", "C -2.18 -1.22 -0.16", "C -3.01 0.05 -0.23", "C -2.17 1.28 -0.04", "H -2.68 -2.08 0.28", "H -3.74 0.02 0.59", "H -2.70 2.16 0.28", "H -0.29 2.13 0.53", "H 0.94 -0.03 0.56", "H -0.29 -2.13 0.29", "Si -4.19 0.42 -1.84", "Si 0.55 0.41 -1.94", "Si -0.11 2.89 -3.65", "Ni -3.59 -3.70 -2.06", "Ni -3.46 -1.15 -3.47", "Si -2.49 1.11 -3.47", "Si -1.79 4.25 -2.09", "Ni -0.92 -0.56 -3.47", "Ni -1.03 -4.39 -2.15", "Si 0.00 -2.77 -3.44", "Ni -3.56 2.74 -2.15", "Ni 1.54 2.58 -2.16", "Si -2.59 -4.66 -3.75", "Si -1.85 -1.70 -5.23", "Ni 1.51 -3.61 -2.03", "Ni -0.98 1.47 -5.27", "Si -5.08 -2.77 -3.47"]}, "run_times": ["the ground state of a slab in VASP, in PBEsol and then RPBE and then r²SCAN (92 atoms): 2,532 s on 16 vCPUs (AMD EPYC).", "a core hole of a slab in VASP, in PBEsol and then RPBE and then r²SCAN, 5 runs (92 atoms): 1,352 to 2,468 s each on 16 vCPUs (AMD EPYC, Intel Xeon)."]}